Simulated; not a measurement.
{"formula": "Ca2ZnF6", "space_group": "P2_1/c", "property": "Seebeck coefficient against doping and temperature", "of": {"carriers": "holes"}, "method": {"name": "Boltzmann equation at a constant relaxation time, on HSE06's bands with spin–orbit coupling, as our own script fitted them to its levels and r²SCAN's", "program": "The DFT code and BoltzTraP2 26.3.1", "known_error": "In our only tests with gaps over 1 eV in r²SCAN, on three oxides and TiCoSb, whose gaps reach 2.2 eV, it fell short of all 14 measured coefficients, typically by a third."}, "notes": ["BoltzTraP2 interpolated the bands from 115 k-points that symmetry leaves distinct, and misses further points near the edges by about 1 meV.", "Each mass is that of one parabolic band with as many holes and the same conductivity or Seebeck coefficient.", "The values without an axis are for grains of all orientations side by side. In so low a symmetry the axes are the conductivity's principal ones, which are found anew at each doping and temperature.", "While one sign of carrier conducts, the coefficient depends on how the relaxation time changes with energy, and not on its length. The second set of values has scattering in proportion to the density of states, which in doped crystals missed measurements by more, nearly always falling short, and sometimes had the wrong sign.", "Doping only moves the Fermi level in the static crystal's bands, which is crude at 10²¹ per cm³. Phonon drag and polarons are left out, and whether the crystal can be so doped or so heated isn't calculated.", "The remaining notes are on the crystal's structure and ground state.", "The gap of a halide in r²SCAN is typically 25 to 35% too narrow, by our tests."], "caution": "Some of these results are doubtful; see the notes after them.", "structure": {"cell": {"a": 5.456, "b": 5.793, "c": 8.961, "beta": 119.14}, "sites": [["Ca", "4e", 0.3095, 0.0907, 0.767], ["Zn", "2a", 0, 0, 0], ["F", "4e", 0.0593, 0.083, 0.2282], ["F", "4e", 0.2621, 0.7176, 0.0989], ["F", "4e", 0.355, 0.1728, 0.0538]], "relaxed_in": "r²SCAN", "starting_structure": "a calculated one from the Alexandria database"}, "values": {"net_doping_per_cm3": [1e+18, 1e+19, 1e+20, 1e+21], "seebeck_coefficient_microvolt_per_K": {"300 K": [817, 619, 420, 218], "600 K": [850, 652, 453, 253], "900 K": [885, 686, 488, 290]}, "seebeck_coefficient_with_scattering_by_density_of_states_microvolt_per_K": {"300 K": [802, 603, 405, 205], "600 K": [874, 676, 478, 281], "900 K": [926, 728, 529, 333]}, "seebeck_coefficient_by_axis_microvolt_per_K": {"best conducting": {"300 K": [813, 614, 415, 214], "600 K": [828, 630, 431, 228], "900 K": [836, 637, 439, 236]}, "second": {"300 K": [824, 626, 427, 225], "600 K": [857, 658, 460, 260], "900 K": [892, 694, 495, 297]}, "third": {"300 K": [837, 640, 442, 242], "600 K": [1004, 806, 608, 415], "900 K": [1033, 834, 636, 437]}}, "conductivity_over_relaxation_time_1e18_per_ohm_m_s": {"300 K": [0.0009, 0.009, 0.09, 0.83], "600 K": [0.00048, 0.0048, 0.047, 0.45], "900 K": [0.00036, 0.0036, 0.036, 0.34]}, "conductivity_over_relaxation_time_by_axis_1e18_per_ohm_m_s": {"best conducting": {"300 K": [0.0018, 0.018, 0.17, 1.6], "600 K": [0.00086, 0.0086, 0.085, 0.8], "900 K": [0.00055, 0.0055, 0.054, 0.51]}, "second": {"300 K": [0.00084, 0.0084, 0.084, 0.78], "600 K": [0.00047, 0.0047, 0.046, 0.44], "900 K": [0.00036, 0.0036, 0.036, 0.35]}, "third": {"300 K": [0.0001, 0.001, 0.01, 0.096], "600 K": [0.0001, 0.001, 0.01, 0.1], "900 K": [0.00016, 0.0016, 0.016, 0.17]}}, "fermi_level_below_the_valence_band_top_eV": {"300 K": [-0.21, -0.15, -0.09, -0.03], "600 K": [-0.46, -0.34, -0.22, -0.1], "900 K": [-0.71, -0.54, -0.36, -0.17]}, "conductivity_mass_in_electron_masses": {"300 K": [31, 31, 31, 34], "600 K": [59, 59, 60, 63], "900 K": [79, 79, 79, 82]}, "seebeck_mass_in_electron_masses": {"300 K": [12, 12, 12, 11], "600 K": [7.9, 7.9, 7.9, 7.5], "900 K": [6.9, 6.9, 6.9, 6.7]}, "highest_power_factor_over_relaxation_time_1e10_W_per_m_K2_s": {"300 K": 4.0, "600 K": 2.9, "900 K": 2.9}, "doping_at_that_power_factor_per_cm3": {"300 K": 1e+21, "600 K": 1e+21, "900 K": 1e+21}, "seebeck_coefficient_at_that_power_factor_microvolt_per_K": {"300 K": 218, "600 K": 253, "900 K": 290}, "gap_of_these_bands_eV": 7.94}, "ground_state": {"method": "r²SCAN", "program": "dft", "energy_above_hull_meV_per_atom": 76, "magnetic_order": "none"}, "notes_on_the_results": {"notes": ["The holes are so heavy that they may hop rather than move in bands, which the calculation assumes.", "The bands are r²SCAN's, corrected by a fit to HSE06's own levels at 38 k-points. Near the edges the fit misses a point that is left out of it by about 3 meV, on average.", "The bands have a gap of 7.94 eV, against a gap of 6.25 eV in r²SCAN with spin–orbit coupling.", "Within 0.3 eV of their top, the valence bands have maxima at the zone-boundary point k = (0.5, 0.5, −0.5) (one valley, shared by 2 bands), at Γ (one valley, 0.17 eV lower) and at the zone-boundary point k = (0, 0, 0.5) (one valley, 0.18 eV lower). Here k is in the reciprocal axes of the conventional cell. Valleys with a barrier of under 15 meV between them count as one.", "The highest power factor is sought among the dopings of 10¹⁷ to 10²¹ per cm³ that give the coefficient the carriers' own sign, and leave the Fermi level within 0.5 eV of the gap. At 300, 600 and 900 K it is still rising at one of those limits."]}, "run_times": {"this_property": ["r²SCAN+SOC single point with band energies, 4 runs (18 atoms, 36 k-points): from 25 s (bands at 8 k-points) to 48 s (bands at 82 k-points) on 16 vCPUs (Intel Xeon), summing to 2.5 min.", "Gaussian-process model of a hybrid's correction to the bands, 3 runs: 1 to 2 s each on 4 vCPUs (AMD EPYC), summing to 5 s.", "HSE06+SOC single point with band energies, 2 runs (18 atoms, 18 k-points, light settings): 2.5 min (bands at 12 k-points) and 3.2 min (bands at 18 k-points) on 16 vCPUs (Intel Xeon).", "BoltzTraP2, band interpolation and Boltzmann transport (18 atoms, 13 bands, 115 irreducible k-points): 5 s on 4 vCPUs (Intel Xeon).", "BoltzTraP2, band interpolation and search for valleys (18 atoms, 13 bands, 115 irreducible k-points): 2 s on 4 vCPUs (Intel Xeon).", "Together these used 2.2 vCPU-hours."]}}